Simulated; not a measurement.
{"formula": "SrAu10Ga2", "space_group": "Fmmm", "property": "Mössbauer parameters", "of": {"nucleus": "197Au"}, "method": {"name": "r²SCAN", "program": "dft", "known_error": "Those of linear gold(I) were 11 to 38% too small, and those of square-planar gold(III) up to 1.9 mm/s off, most of all where the measured one is near zero."}, "notes": ["Spin–orbit coupling is left out, which can move the gradients at and beside Au. In our tests it moved some heavy elements' by next to nothing, and Bi's in Bi₂Se₃ by over half."], "values": {"sites": {"Au1": {"isomer_shift_mm_per_s": null, "quadrupole_splitting_mm_per_s": 2.62, "Vzz_1e21_V_per_m2": 23.1, "asymmetry": 0.67, "Vzz_axis": "at 68° to its shortest bond (to Au)"}, "Au2": {"isomer_shift_mm_per_s": null, "quadrupole_splitting_mm_per_s": -1.53, "Vzz_1e21_V_per_m2": -13.4, "asymmetry": 0.68, "Vzz_axis": "at 39° to its shortest bond (to Ga)"}, "Au3": {"isomer_shift_mm_per_s": null, "quadrupole_splitting_mm_per_s": 1.58, "Vzz_1e21_V_per_m2": 14.3, "asymmetry": 0.48, "Vzz_axis": "at 81° to its shortest bond (to Ga)"}}}, "structure": {"cell": {"a": 5.521, "b": 12.4, "c": 14.514}, "sites": [["Sr", "4a", 0, 0, 0], ["Au", "8e", 0.25, 0.25, 0], ["Au", "16m", 0, 0.1134, 0.3778], ["Au", "16m", 0, 0.1628, 0.1701], ["Ga", "8d", 0.25, 0, 0.25]], "relaxed_in": "r²SCAN", "starting_structure": "a calculated one from the Alexandria database"}, "ground_state": {"method": "r²SCAN", "program": "dft", "energy_above_hull_meV_per_atom": 36, "magnetic_order": "none"}, "notes_on_the_results": {"notes": ["The parameters are for atoms at rest. Velocities are for the γ ray of 77.3 keV. The splitting has the sign of eQVzz, for the ground level's tabulated quadrupole moment Q of +547 mb (Stone, IAEA, INDC(NDS)-0833, 2021). A site's number counts its element's sites in the structure's order.", "At Au1 the isomer shift comes out as +0.59 mm/s.", "At Au2 the isomer shift comes out as +1.31 mm/s.", "At Au3 the isomer shift comes out as +1.42 mm/s.", "By Löwdin's projections in the DFT code, Au1's d orbitals hold 9.73 electrons, and dxy + dx²−y² − (dxz + dyz)/2 − dz² is −0.01, with z along the axis of Vzz; Au2's d orbitals hold 9.71 electrons, and dxy + dx²−y² − (dxz + dyz)/2 − dz² is +0.04, with z along the axis of Vzz; Au3's d orbitals hold 9.73 electrons, and dxy + dx²−y² − (dxz + dyz)/2 − dz² is −0.04, with z along the axis of Vzz. These counts move charge from anions to cations, so they compare only between sites with like neighbours, and to about 0.03 electron. A positive imbalance makes Vzz more positive, but uneven p orbitals, which aren't counted, often outweigh it.", "The isomer shift is against a source in Pt, from the density at the nucleus by a straight line that is fitted to the measured shifts of 12 sites. It misses those by nearly a fifth of their range, so the shift isn't given as a value."]}, "run_times": {"this_property": ["r²SCAN single point with electric field gradients (13 atoms, 864 k-points): 2.8 min on 4 vCPUs (Intel Xeon).", "r²SCAN single point with electric field gradients on a coarser k-mesh as a check (13 atoms, 384 k-points): 1.9 min on 4 vCPUs (Intel Xeon).", "r²SCAN single point (13 atoms, 384 k-points): 21 s on 16 vCPUs (AMD EPYC).", "Together these used 24 vCPU-minutes."]}}